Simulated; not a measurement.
{"formula": "C4H6MnO6", "space_group": "P2_12_12_1", "property": "band gap", "method": {"name": "HSE06, without phonons or spin–orbit coupling", "program": "dft"}, "notes": ["Excitations within a partly filled d shell can absorb light far below this gap.", "Coordinates of k are in the reciprocal axes of the conventional cell.", "The remaining notes are on the crystal's structure and ground state.", "r²SCAN+U+rVV10 can choose the wrong magnetic order, or give one to a crystal that really has none."], "structure": {"cell": {"a": 7.971, "b": 9.051, "c": 8.785}, "sites": [["Mn", "4a", 0.1054, 0.0696, 0.3877], ["H", "4a", 0.0024, 0.3381, 0.5318], ["H", "4a", 0.0352, 0.3567, 0.3566], ["H", "4a", 0.1039, 0.2144, 0.7698], ["H", "4a", 0.1357, 0.2475, 0.9652], ["H", "4a", 0.1527, 0.4965, 0.7323], ["H", "4a", 0.23, 0.5847, 0.9561], ["C", "4a", 0.0931, 0.4451, 0.8316], ["C", "4a", 0.0944, 0.9406, 0.6998], ["C", "4a", 0.1497, 0.7187, 0.3206], ["C", "4a", 0.1635, 0.2894, 0.851], ["O", "4a", 0.0829, 0.3135, 0.4498], ["O", "4a", 0.0776, 0.8427, 0.3258], ["O", "4a", 0.075, 0.6013, 0.2853], ["O", "4a", 0.1214, 0.5333, 0.9625], ["O", "4a", 0.1393, 0.8811, 0.8244], ["O", "4a", 0.1951, 0.9963, 0.6071]], "relaxed_in": "r²SCAN+U+rVV10 (U = 1.7 eV on Mn)", "starting_structure": "a measured one from the Crystallography Open Database"}, "values": {"band_gap_eV": 5.34, "gap_type": "direct", "valence_top_at": "zone-boundary point k = (0, 0.5, 0)", "conduction_bottom_at": "zone-boundary point k = (0, 0.5, 0)", "least_direct_gap_eV": 5.34, "sizes_of_the_largest_moments_within_atomic_spheres_μB": {"Mn": 4.24}}, "ground_state": {"method": "r²SCAN+U+rVV10", "program": "dft", "energy_above_hull_meV_per_atom": 117, "band_gap_eV": 4.12, "magnetic_order": "antiferromagnetic"}, "notes_on_the_results": {"notes": ["The valence bands are as high at a point near k = (0.06, 0.42, 0.5), to within 0.01 eV."], "on_the_method": {"known_error": "We have no test on such salts of divalent manganese, and in our tests on ten ionic halides without moments, to which it gave 4 to 6 eV, HSE06 was 1.1 to 2.6 eV narrower than the measured band gap."}}, "run_times": {"this_property": ["HSE06 single point with band energies (68 atoms, 8 k-points, bands at 6 k-points, spin-polarised): 2.3 min on 16 vCPUs (AMD EPYC)."]}}